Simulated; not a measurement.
{"formula": "Co2PdTa4S12", "space_group": "C2/m", "property": "electric field gradients and quadrupole couplings", "method": {"name": "r²SCAN+rVV10", "program": "dft", "known_error": "In our tests on 74 crystals, 83 quadrupole couplings of various elements lay typically 10% from the measured ones, and within 25% four times in five, though small ones can be far off."}, "notes": ["The gradients are for atoms at rest. Vzz is the tensor's principal value of largest size. A coupling is the size of eQVzz/h, for the isotope's tabulated quadrupole moment Q (Stone, IAEA, INDC(NDS)-0833, 2021). A site's number counts its element's sites in the structure's order.", "Spin–orbit coupling is left out, which can move the gradients at and beside Ta. In our tests it moved some heavy elements' by next to nothing, and Bi's in Bi₂Se₃ by over half."], "caution": "Some of these results are doubtful; see the notes after them.", "structure": {"cell": {"a": 12.504, "b": 3.305, "c": 18.763, "beta": 112.09}, "sites": [["Co", "4i", 0.2442, 0, 0.2867], ["Pd", "2a", 0, 0, 0], ["Ta", "4i", 0.2493, 0, 0.5903], ["Ta", "4i", 0.366, 0, 0.8478], ["S", "4i", 0.0242, 0, 0.8828], ["S", "4i", 0.1324, 0, 0.4444], ["S", "4i", 0.1974, 0, 0.0782], ["S", "4i", 0.1723, 0, 0.7559], ["S", "4i", 0.3863, 0, 0.4042], ["S", "4i", 0.3855, 0, 0.72]], "relaxed_in": "r²SCAN+rVV10", "starting_structure": "a calculated one from the Open Quantum Materials Database"}, "values": {"sites": {"Co": {"Vzz_1e21_V_per_m2": -6.86, "asymmetry": 0.15, "Vzz_axis": "at 13° to its shortest bond (to S)", "isotope": "59Co", "quadrupole_coupling_size_MHz": 69.6, "highest_NQR_line_MHz": 14.9}, "Pd": {"Vzz_1e21_V_per_m2": null}, "Ta1": {"Vzz_1e21_V_per_m2": 11.5, "asymmetry": 0.96, "isotope": "181Ta", "quadrupole_coupling_size_MHz": 879, "highest_NQR_line_MHz": 170}, "Ta2": {"Vzz_1e21_V_per_m2": 20.4, "asymmetry": 0.95, "isotope": "181Ta", "quadrupole_coupling_size_MHz": 1562, "highest_NQR_line_MHz": 302}, "S1": {"Vzz_1e21_V_per_m2": 6.97, "asymmetry": 0.21, "isotope": "33S", "quadrupole_coupling_size_MHz": 11.7, "highest_NQR_line_MHz": 5.89}, "S2": {"Vzz_1e21_V_per_m2": -1.85, "asymmetry": 0.27, "isotope": "33S", "quadrupole_coupling_size_MHz": 3.11, "highest_NQR_line_MHz": 1.57}, "S3": {"Vzz_1e21_V_per_m2": 7.2, "asymmetry": 0.55, "isotope": "33S", "quadrupole_coupling_size_MHz": 12.1, "highest_NQR_line_MHz": 6.34}, "S4": {"Vzz_1e21_V_per_m2": -8.17, "asymmetry": 0.57, "isotope": "33S", "quadrupole_coupling_size_MHz": 13.7, "highest_NQR_line_MHz": 7.21}, "S5": {"Vzz_1e21_V_per_m2": 6.76, "asymmetry": 0.1, "isotope": "33S", "quadrupole_coupling_size_MHz": 11.3, "highest_NQR_line_MHz": 5.68}, "S6": {"Vzz_1e21_V_per_m2": 4.67, "asymmetry": 0.52, "isotope": "33S", "quadrupole_coupling_size_MHz": 7.84, "highest_NQR_line_MHz": 4.1}}}, "ground_state": {"method": "r²SCAN+rVV10", "program": "dft", "energy_above_hull_meV_per_atom": 0, "magnetic_order": "none"}, "notes_on_the_results": {"notes": ["In 10²¹ V/m², Vzz comes out as +1.75 (asymmetry 0.25) at Pd. That isn't given as a value, since it's what is left of large parts that cancel, on which our codes have disagreed.", "By Löwdin's projections, Co's d orbitals hold 7.85 electrons, and dxy + dx²−y² − (dxz + dyz)/2 − dz² is −0.27, with z along the axis of Vzz. These counts move charge from anions to cations, so they compare only between sites with like neighbours, and to about 0.03 electron. A positive imbalance makes Vzz more positive, but uneven p orbitals, which aren't counted, often outweigh it.", "At Ta1, Ta2, S1, S2, S3, S4, S5 and S6, a coarser mesh of k-points may change the gradient by up to a quarter, or by 0.04 × 10²¹ V/m² where it is small.", "Where the asymmetry is near 1, Vzz's sign and axis say little.", "The remaining notes are on the crystal's structure and ground state.", "The ground state's bands, in r²SCAN+rVV10, touch or overlap only slightly, and that functional can close a real gap."]}, "run_times": {"this_property": ["r²SCAN+rVV10 single point with electric field gradients, 2 runs (19 atoms): 34 s (294 k-points) and 56 s (576 k-points) on 16 vCPUs (AMD EPYC).", "r²SCAN+rVV10 single point (19 atoms, 294 k-points): 41 s on 16 vCPUs (AMD EPYC).", "Together these used 35 vCPU-minutes."]}}